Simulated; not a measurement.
{"formula": "Cs3Pm(PO4)2", "space_group": "P-3m1", "property": "band gap", "method": {"name": "HSE06, without phonons or spin–orbit coupling", "program": "our DFT code"}, "notes": ["Real 4f levels can lie within the gap, and absorb light below it.", "The remaining notes are on the crystal's structure and ground state.", "Pm is calculated as trivalent, with its 4f electrons held in the core, so their moment and levels are left out. Its PAW file is pslibrary's, regenerated with an added f projector that was set by agreement with VASP."], "values": {"band_gap_eV": 6.4, "gap_type": "indirect", "valence_top_at": "A", "conduction_bottom_at": "Γ", "least_direct_gap_eV": 6.51, "least_direct_gap_at": "Γ"}, "structure": {"cell": {"a": 5.868, "c": 8.616}, "sites": [["Cs", "1a", 0, 0, 0], ["Cs", "2d", "1/3", "2/3", 0.231], ["Pm", "1b", 0, 0, 0.5], ["P", "2d", "1/3", "2/3", 0.7153], ["O", "2d", "1/3", "2/3", 0.8922], ["O", "6i", 0.1895, 0.8105, 0.6541]], "relaxed_in": "r²SCAN", "starting_structure": "a calculated one from the Alexandria database"}, "ground_state": {"method": "r²SCAN", "program": "our DFT code", "energy_above_hull_meV_per_atom": 0, "band_gap_eV": 5.36, "magnetic_order_without_4f_moments": "none"}, "notes_on_the_results": {"on_the_method": {"known_error": "In our tests on 19 crystals other than halides to which it gave over 6 eV, HSE06 missed the measured gap, mostly an edge of absorption, by 0.65 eV on average, and was usually too narrow."}}, "run_times": {"this_property": ["Our DFT code, HSE06 single point with band energies (14 atoms, 36 k-points, bands at 3 k-points): 2.0 min on 16 vCPUs (Intel Xeon)."]}}